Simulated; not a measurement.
{"formula": "Hg2In2ClF", "space_group": "Pmc2_1", "property": "orbital make-up of the electronic states", "method": {"name": "r²SCAN+rVV10, with Löwdin's projections of the states", "program": "our DFT code", "known_error": "In our tests on 61 crystals, our DFT code and VASP agreed within 0.05 eV on a centre and 1 point on a share nine times in ten, but another choice of orbitals often changes a share by 10 to 60% of itself, and typically moves a centre by 0.1 eV, or by 0.3 for an early metal's d and 0.7 for a metal's p."}, "notes": ["Our DFT code projects the states on free atoms' orbitals, made orthogonal by Löwdin's method, and our own script averages over energy, so counts and shares are approximate.", "A shell's centre is the mean energy of the middle 80% of its filled states, over all its element's atoms, and its marks are the means around their 10% and 90% points. Its count includes its share of the bonds, so a formally empty shell has one too.", "What a shell has below the lowest energy that is counted, as in the 2s bands of N, O and F, is left out, so its count can be short.", "Energies are from the Fermi level, and states are counted down to −12 eV, or −17 for Hg 5d and In 5s. A shell may have gaps between its marks, so its centre is a mean and needn't be a level. Weight in a distant band can pull a mark far out, and the centre too.", "Densities of states are of both spins, and are converged to about 5%, except beside narrow peaks and in dips. Those at the Fermi level are averaged over about 0.1 eV, so beside a steep edge they take in its tail.", "These states are calculated without spin–orbit coupling, which would split Hg 5d and In 5p."], "caution": "Some of these results are doubtful; see the notes after them.", "structure": {"cell": {"a": 3.9, "b": 9.446, "c": 7.737}, "sites": [["Hg", "2a", 0, 0.1389, 0], ["Hg", "2b", 0.5, 0.0907, 0.3173], ["In", "2a", 0, 0.2176, 0.6157], ["In", "2b", 0.5, 0.4063, 0.0542], ["Cl", "2a", 0, 0.4343, 0.3568], ["F", "2b", 0.5, 0.3551, 0.6602]], "relaxed_in": "r²SCAN+rVV10", "starting_structure": "a calculated one from the Alexandria database"}, "values": {"filled_shells": {"Hg 5d": {"electrons_per_atom": 10.0, "centre_eV": -7.04, "lower_mark_eV": -7.6, "upper_mark_eV": -6.5}, "In 5s": {"electrons_per_atom": 1.7, "centre_eV": -3.71, "lower_mark_eV": -7.6, "upper_mark_eV": -0.9}, "In 5p": {"electrons_per_atom": 1.1, "centre_eV": -4.49, "lower_mark_eV": -7.0, "upper_mark_eV": -1.4}, "Cl 3p": {"electrons_per_atom": 5.3, "centre_eV": -4.53, "lower_mark_eV": -6.5, "upper_mark_eV": -2.8}, "F 2p": {"electrons_per_atom": 5.6, "centre_eV": -5.76, "lower_mark_eV": -7.1, "upper_mark_eV": -3.9}}, "states_at_the_fermi_level_per_eV_per_atom": 0.077, "mean_states_per_eV_per_atom_in_ranges_from_the_fermi_level": {"−1.5 to 0 eV": 0.23, "−0.3 to 0 eV": 0.11, "0 to 0.3 eV": 0.051, "0 to 1.5 eV": 0.21}, "shares_at_the_fermi_level_percent": {"In 5s": 23, "In 5p": 22, "Cl 3p": 6, "F 2p": 2, "Hg 5d": 1, "the rest": 45}, "states_at_the_fermi_level_per_eV_per_atom_of_its_element": {"Hg 5d": 0.002, "In 5s": 0.053, "In 5p": 0.052, "Cl 3p": 0.029, "F 2p": 0.009}}, "ground_state": {"method": "r²SCAN+rVV10", "program": "our DFT code", "energy_above_hull_meV_per_atom": 51, "magnetic_order": "none"}, "notes_on_the_results": {"notes": ["Within 1.5 eV of the Fermi level the density of states, per eV and atom and averaged over about 0.1 eV, is highest (0.40) at the lower end of that range. Within 1.5 eV of the Fermi level it is lowest (0.042) at +0.25 eV.", "The rest of the states lies in shells that aren't named, such as most elements' outer s, or in no orbital, as between the atoms. At the Fermi level it is so large that the named shells are a poor description. Most metals' empty p shells aren't projected on, so their neighbours' counts and shares take in part of that weight."]}, "run_times": {"this_property": ["Our DFT code, r²SCAN+rVV10 single point with density of states (12 atoms, 180 k-points, 1,071-point k-mesh for the density of states): 98 s on 16 vCPUs (Intel Xeon)."]}}